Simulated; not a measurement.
{"formula": "MnFe2GaN", "space_group": "C2/m", "property": "altermagnetism and spin splitting", "method": {"name": "r²SCAN", "program": "dft", "known_error": "Its classing of a given order agreed with a second analysis for all 137 antiferromagnets in our tests, so it is as sure as the calculated order and structure."}, "notes": ["The remaining notes are on the crystal's structure and ground state.", "r²SCAN can give a metal moments that are too large, or that the real one lacks, and can choose the wrong order."], "caution": "The crystal's structure or ground state is in some doubt; see the notes after the results.", "values": {"is_altermagnet": false, "largest_spin_moment_within_a_sphere_μB": 2.78}, "structure": {"cell": {"a": 5.549, "b": 5.353, "c": 3.884, "beta": 92.89}, "sites": [["Mn", "2a", 0, 0, 0], ["Fe", "4f", 0.25, 0.25, 0.5], ["Ga", "2b", 0, 0.5, 0], ["N", "2c", 0, 0, 0.5]], "relaxed_in": "r²SCAN", "starting_structure": "a calculated one from the Alexandria database"}, "ground_state": {"method": "r²SCAN", "program": "dft", "energy_above_hull_meV_per_atom": 145, "magnetic_order": "antiferromagnetic", "kind_of_order_is_decided_in_this_method": false}, "notes_on_the_results": {"notes": ["In the calculated order, spins are parallel out to 2.69 Å, and opposed in all of the Fe–Fe pairs at 2.77 Å and in all of the Fe–Mn pairs at 2.79 Å. The real crystal's pattern can be another.", "It isn't an altermagnet, since a translation takes one spin's atoms to the other's, which makes the two spins' bands the same at every k-point. None of the orders that were searched is one.", "The remaining notes are on the crystal's structure and ground state.", "The crystal's relaxation began in space group P4/mmm with 5 atoms in the primitive cell, and didn't keep that symmetry.", "The magnetic order is undecided, since the lowest states are too close to rank with confidence."]}}